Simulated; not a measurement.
{"formula": "NdGdS3", "space_group": "Cmcm", "property": "relaxed structure and formation energy", "method": {"name": "r²SCAN", "program": "our DFT code", "known_error": "On compounds of trivalent lanthanides with 4f in the core in our tests, it missed measured volumes by 1.5% and five formation enthalpies by 0.1 eV per atom on average. Its competing phases and elements may have used any of our builds. Put on one zero, their energies agreed within 0.13 meV per atom in nine of ten, but about one magnetic run in fifty ended in another state."}, "notes": ["A learned potential took the relaxation's first steps, and DFT finished it. No distortion of lower symmetry was looked for, except any that an order of spins or orbitals brings, so the crystal may be unstable against one.", "The hull is built from a list of measured and predicted phases of these elements, in the same method. Most of those were relaxed by a learned potential and then loosely by DFT, which in a few left the potential's cell as it was.", "A label such as S1 counts that element's sites, in the structure's order.", "Nd is calculated as trivalent, with its 4f electrons held in the core, so their moment and levels are left out. Its PAW file is pslibrary's, regenerated with an added f projector that was set by agreement with VASP.", "Holding 4f in the core leaves false steps in formation energy from one lanthanide to the next. The energy above the hull mostly cancels these steps. A frozen 4f shell overstates the lanthanides' contraction. In our r²SCAN tests against measured cells, insulators' volumes were typically 2% too large with Pr or Nd and 1 to 2% too small with Dy to Tm, against 0.5% too large with Y, La or Lu.", "r²SCAN can choose the wrong magnetic order, or give one to a crystal that really has none."], "caution": "Some of these results are doubtful; see the notes after them.", "structure": {"cell": {"a": 3.925, "b": 12.874, "c": 9.636}, "sites": [["Nd", "4c", 0, 0.2521, 0.25], ["Gd", "4a", 0, 0, 0], ["S", "4c", 0, 0.9064, 0.25], ["S", "8f", 0, 0.3563, 0.5675]], "relaxed_in": "r²SCAN", "before_relaxation": {"source": "a guess, made by putting other elements into another crystal's structure, and relaxing or resizing it with learned potentials", "space_group": "Cmcm", "cell": {"a": 3.937, "b": 12.842, "c": 9.669}, "sites": [["Nd", "4c", 0, 0.2522, 0.25], ["Gd", "4a", 0, 0, 0], ["S", "4c", 0, 0.9064, 0.25], ["S", "8f", 0, 0.3559, 0.5678]]}}, "values": {"formation_energy_eV_per_atom": -2.363, "energy_above_hull_meV_per_atom": 13, "band_gap_eV": 0.88, "gap_is_direct": false, "least_direct_gap_eV": 1.27, "density_g_per_cm3": 5.43, "volume_Å3_per_atom": 24.34, "magnetic_order_without_the_4f_moments_of_Nd": "ferromagnetic", "kind_of_order_is_decided_in_this_method": false, "net_moment_without_the_4f_moments_of_Nd_μB_per_formula_unit": 7.0, "dimensions_of_bonding": 3, "is_polar": false, "nearest_neighbours_Å": {"Gd–S": 2.69, "Nd–S": 2.79}, "neighbours": {"Nd": "8 S (2 at 2.79, 4 at 2.98 and 2 at 3.34 Å)", "Gd": "6 S (2 at 2.69 and 4 at 2.77 Å) [GdS₆ octahedron, angles 85 to 95°]", "S1": "2 Gd at 2.69 Å and 2 Nd at 2.79 Å", "S2": "2 Gd at 2.77 Å and 3 Nd (2 at 2.98 and 1 at 3.34 Å)"}, "shortest_distances_of_other_pairs_Å": {"Nd–Nd": 3.92, "Gd–Gd": 3.92}, "lowest_mixture_of_other_formulas": [{"formula": "NdGd3S6", "space_group": "P2_1/m", "share_of_atoms": 0.667, "formation_energy_eV_per_atom": -2.369, "structure_is_by_analogy": true}, {"formula": "Nd2S3", "space_group": "Pnma", "share_of_atoms": 0.333, "formation_energy_eV_per_atom": -2.39, "structure_is_from": "the Materials Project"}], "energy_above_that_mixture_meV_per_atom": 13}, "notes_on_the_results": {"notes": ["Through its 8 S, Nd shares faces with 2 Nd, edges with 4 Nd and 6 Gd, and corners with 4 Gd. Through its 6 S, Gd shares edges with 6 Nd and 2 Gd, and corners with 4 Nd and 2 Gd (Gd–S–Gd 127°).", "The formation energy is relative to double hcp Nd, ferromagnetic hcp Gd and orthorhombic S₈.", "Another structure of this formula, one built by analogy with a form of NdTmS₃, in space group P2_1/m, lies 9 meV per atom below the crystal. That structure has a formation energy of −2.371 eV per atom and 23.6 Å³ per atom, and is listed with 40 atoms in its primitive cell. On its own mesh of k-points, that structure's gap is 1.0 eV in r²SCAN (a full calculation may find another magnetic order, and a gap that differs by about 1 eV).", "The relaxed crystal is itself among the listed phases, one built by analogy with a form of NdLuS₃.", "The magnetic order is undecided, since the lowest states are too close to rank with confidence.", "The gap depends on the order: in r²SCAN and on the same k-points, another state, with opposed spins and no net moment, has a gap that is 0.20 eV wider.", "The band gap is indirect, from Γ to the zone-boundary point k = (0, 1, 0). Both edges of the gap belong to the majority spin. The least direct gap within one spin lies at a point near k = (0, 0.77, 0). Here k is in the reciprocal axes of the conventional cell.", "At its size, the gap in r²SCAN is typically 20 to 40% too narrow, by our tests, and can be under half the real one."]}, "run_times": {"relaxation_and_ground_state": ["The learned potential PET-OMat, first guess at the structure, which DFT may not use (10 atoms): 7 s on 4 vCPUs (Intel Xeon).", "Our DFT code, r²SCAN single point, 11 runs (spin-polarised): from 17 s (10 atoms, 81 k-points, light settings) to 63 s (10 atoms, 192 k-points) on 4 vCPUs (Intel Xeon), summing to 5.9 min.", "Our DFT code, r²SCAN single point, 5 runs (spin-polarised): from 7 s (20 atoms, 40 k-points, light settings) to 44 s (20 atoms, 80 k-points) on 16 vCPUs, summing to 1.8 min.", "Our DFT code, r²SCAN relaxation (10 atoms, 96 k-points, spin-polarised, 6 steps): 8 s on 16 vCPUs (AMD EPYC).", "Our DFT code, r²SCAN single point with band energies (10 atoms, 160 k-points, bands at 99 k-points, spin-polarised): 10 s on 16 vCPUs (AMD EPYC).", "Our DFT code, r²SCAN single point with band energies, 3 runs (10 atoms, 160 k-points, spin-polarised): from 32 s to 56 s (both of those: bands at 7 k-points) on 4 vCPUs (Intel Xeon), summing to 2.4 min.", "Together these used 66 vCPU-minutes."]}}